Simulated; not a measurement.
{"formula": "Mn5Si3", "space_group": "P6_3/mcm", "property": "relaxed structure and ground state", "method": {"name": "r²SCANh", "program": "dft", "in_general": "The crystal is relaxed with density functional theory in a plane-wave PAW code, using r²SCANh, a hybrid of r²SCAN with a tenth of exact exchange, with spin. DFT starts from a learned potential's guess (PET-MAD or PET-OMat) where that lies near the starting structure, and from the starting structure too where the guess goes far. A few collinear magnetic orders are tried wherever a moment survives, and the relaxation keeps the starting symmetry unless such an order lowers it. All this is at 0 K, for perfectly ordered crystals, without zero-point energy, spin–orbit coupling, a Hubbard U or long-range dispersion forces. Here r²SCAN relaxes each crystal first and searches its magnetic orders. r²SCANh then relaxes it again on a coarser k-mesh, and its energy is corrected to the usual mesh by the change that r²SCAN shows between the two. That leaves an error of about 2 meV per atom in an insulator, and up to 20 in a metal. Where both functionals give a crystal no moments and a gap of over 0.15 eV, and r²SCAN shows that the coarser mesh displaces its structure, that is corrected in the same way.", "caveats": ["In a magnetic alloy or element, r²SCANh has several states of the d orbitals, and one of lower symmetry may lie below this one. In our tests in HSE06 one did in four of eight such metals, by 0.04 to 0.21 eV per atom. Opposed spins can themselves lower the symmetry and reach such a state, so the difference between the two orders may be off by as much."]}, "notes": ["In a magnetic alloy or element, r²SCANh has several states of the d orbitals, and one of lower symmetry may lie below this one. In our tests in HSE06 one did in four of eight such metals, by 0.04 to 0.21 eV per atom. Opposed spins can themselves lower the symmetry and reach such a state, so the difference between the two orders may be off by as much.", "r²SCANh began from r²SCAN's result, and ran on a coarser k-mesh. Its energy is corrected to the usual mesh by the change that r²SCAN shows between the two, which in a metal leaves it uncertain by 5 to 20 meV per atom."], "structure": {"cell": {"a": 7.022, "c": 4.875}, "sites": [["Mn", "4d", "1/3", "2/3", 0], ["Mn", "6g", 0.2433, 0, 0.25], ["Si", "6g", 0.6007, 0, 0.25]], "relaxed_in": "r²SCANh", "starting_structure": "a measured one from the Crystallography Open Database", "before_relaxation": {"space_group": "P6_3/mcm", "cell": {"a": 6.91, "c": 4.814}, "sites": [["Mn", "4d", "1/3", "2/3", 0], ["Mn", "6g", 0.2358, 0, 0.25], ["Si", "6g", 0.5992, 0, 0.25]]}}, "values": {"volume_Å3_per_atom": 13.01, "density_g_per_cm3": 5.73, "formation_energy_eV_per_atom": -0.235, "band_gap_eV": 0.0, "magnetic_order": "ferromagnetic", "net_spin_moment_μB_per_formula_unit": 15.25, "largest_atomic_spin_moment_μB": 3.5}, "measured": ["Measured at an unlisted temperature: a = 6.910 Å and c = 4.814 Å (Acta Chemica Scandinavica, 1960; COD 9016260). The relaxed volume is 4.6% larger. In the measured cell, the relaxed fractional coordinates put every atom within 0.06 Å of its measured place."], "notes_on_the_results": {"notes": ["Relaxed Mn₅Si₃: space group P6_3/mcm, 16 atoms in the primitive cell, 13.01 Å³ per atom, 5.73 g/cm³", "Neighbours: Mn1 has 8 Mn (2 at 2.44 and 6 at 2.97 Å) and 6 Si at 2.47 Å. Mn2 has 5 Si (2 at 2.45, 1 at 2.51 and 2 at 2.67 Å) and 10 Mn (2 at 2.96, 4 at 2.97 and 4 at 2.98 Å). Si has 9 Mn at 2.45 to 2.67 Å and 2 Si at 2.82 Å.", "Formation energy: −0.235 eV per atom, from antiferromagnetic δ-Mn (space group Im-3m, not its usual form) and Si (space group Fd-3m).", "Magnetism: ferromagnetic, with a net moment of 15.25 μB per formula unit (μ₀M = 1.708 T). The moments within atomic spheres, whose radii are about 0.4 of each atom's shortest bond and so grow with it, are Mn1 2.76, Mn2 3.50, Si −0.23 μB. r²SCAN searched the magnetic orders from 15 collinear starts, and its best with opposed spins was then relaxed in r²SCANh too. In r²SCANh that lies 67 meV per Mn above parallel spins, give or take 32 on these k-meshes. In r²SCAN itself, the best order with opposed spins lies 88 meV per Mn above parallel spins.", "r²SCAN had relaxed the crystal to 12.65 Å³ per atom.", "Band gap (r²SCANh): none, so it is a metal."]}, "run_times": {"this_calculation": ["r²SCAN single point, 9 runs (16 atoms, spin-polarised): from 8 s (80 k-points) to 66 s (200 k-points, light settings) on 4 vCPUs, summing to 5.3 min.", "r²SCAN single point, 13 runs (spin-polarised): from 5 s (16 atoms, 200 k-points, light settings) to 54 s (32 atoms, 240 k-points) on 16 vCPUs, summing to 4.9 min.", "r²SCAN relaxation, 3 runs (spin-polarised): from 11 s (16 atoms, 288 k-points, 6 steps) to 48 s (32 atoms, 96 k-points, 7 steps) on 16 vCPUs (AMD EPYC), summing to 73 s.", "r²SCAN single point, 2 runs (16 atoms, 200 k-points, spin-polarised, light settings): 83 s to 3.7 min each on 16 vCPUs (Intel Xeon).", "r²SCAN single point, with its SCF unconverged (16 atoms, 200 k-points, spin-polarised, light settings): 5.4 min on 4 vCPUs (AMD EPYC).", "r²SCANh single point, 2 runs (16 atoms, 4×4×4 k-mesh, spin-polarised): 1.7 to 1.8 min each on 16 vCPUs (AMD EPYC).", "r²SCANh single point, 2 runs (32 atoms, 32 k-points, spin-polarised): 17 to 24 min each on 32 vCPUs.", "r²SCANh relaxation (16 atoms, 4×4×4 k-mesh, spin-polarised, 7 steps): 16 min on 16 vCPUs (Intel Xeon).", "r²SCANh relaxation (32 atoms, 32 k-points, spin-polarised, 10 steps): 2.2 h on 32 vCPUs (Intel Xeon).", "Together these used 101 vCPU-hours."]}}